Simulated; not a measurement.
{"formula": "Al2(SeO4)3", "space_group": "R-3", "property": "relaxed structure and formation energy", "method": {"name": "r²SCAN", "program": "dft", "known_error": "On oxides and halides in our tests, it missed measured formation enthalpies by 0.07 eV per atom and volumes by 1% on average. Its competing phases and elements may have used any of our builds. Put on one zero, their energies agreed within 0.13 meV per atom in nine of ten, but about one magnetic run in fifty ended in another state."}, "notes": ["A learned potential took the relaxation's first steps, and DFT finished it. No distortion of lower symmetry was looked for, except any that an order of spins or orbitals brings, so the crystal may be unstable against one.", "The hull is built from a list of measured and predicted phases of these elements, in the same method. Most of those were relaxed by a learned potential and then loosely by DFT, which in a few left the potential's cell as it was.", "A label such as Al1 counts that element's sites, in the structure's order.", "The formation energy is relative to fcc Al, trigonal Se and O₂ molecules.", "The relaxed crystal is itself among the listed phases, one from the Materials Project.", "The gap in r²SCAN is typically 20 to 30% too narrow, by our tests."], "structure": {"cell": {"a": 8.309, "c": 22.288}, "sites": [["Al", "6c", 0, 0, 0.1422], ["Al", "6c", 0, 0, 0.3514], ["Se", "18f", 0.0024, 0.2871, 0.7489], ["O", "18f", 0.0151, 0.8164, 0.1872], ["O", "18f", 0.0343, 0.1914, 0.0886], ["O", "18f", 0.0895, 0.2149, 0.3998], ["O", "18f", 0.0928, 0.2156, 0.6969]], "relaxed_in": "r²SCAN", "before_relaxation": {"source": "a calculated one from the Materials Project", "space_group": "R-3", "cell": {"a": 8.313, "c": 22.223}, "sites": [["Al", "6c", 0, 0, 0.1417], ["Al", "6c", 0, 0, 0.3518], ["Se", "18f", 0.0026, 0.287, 0.7489], ["O", "18f", 0.0139, 0.816, 0.1867], ["O", "18f", 0.0347, 0.191, 0.0881], ["O", "18f", 0.0903, 0.2145, 0.4003], ["O", "18f", 0.0932, 0.215, 0.6966]]}}, "values": {"formation_energy_eV_per_atom": -1.421, "energy_above_hull_meV_per_atom": 0, "cohesive_energy_eV_per_atom": 4.29, "band_gap_eV": 4.36, "gap_is_direct": false, "least_direct_gap_eV": 4.37, "density_g_per_cm3": 3.61, "volume_Å3_per_atom": 13.06, "magnetic_order": "none", "dimensions_of_bonding": 3, "is_polar": false, "nearest_neighbours_Å": {"Se–O": 1.62, "Al–O": 1.88}, "neighbours": {"Al1 and Al2": "6 O at 1.88 to 1.89 Å [AlO₆ octahedron, angles 83 to 99°]", "Se": "4 O (1 at 1.62, 1 at 1.63 and 2 at 1.64 Å) [SeO₄ tetrahedron, angles 105 to 114°]", "O1, O2, O3 and O4": "1 Se at 1.62 to 1.64 Å and 1 Al at 1.88 to 1.89 Å (Se–O–Al 134 to 150°)"}, "lowest_mixture_of_other_formulas": [{"formula": "Al2(SeO3)3", "space_group": "P6_3/m", "share_of_atoms": 0.824, "formation_energy_eV_per_atom": -1.692, "structure_is_by_analogy": true}, {"formula": "O2", "space_group": "C2/m", "share_of_atoms": 0.176, "formation_energy_eV_per_atom": -0.028, "structure_is_from": "the Materials Project"}], "energy_above_that_mixture_meV_per_atom": -23}, "measured": ["Measured: density 3.62 g/cm³ (rhombohedral, powder, X-ray density).", "Measured: density 3.56 g/cm³ (rhombohedral, powder).", "Measured on Al2(SeO4)3 (phase not stated): formation enthalpy -2561.7 kJ/mol, or -1.5618 eV/atom (single crystal, 298.15 K, solution calorimetry).", "Measured on Al2(SeO4)3 (phase not stated): formation enthalpy -2561.7 kJ/mol (298.15 K, crystallinity not checked, solution calorimetry).", "Measured on Al2(SeO4)3 (phase not stated): formation enthalpy -2561.7 kJ/mol (single crystal, 298.15 K, solution calorimetry)."], "notes_on_the_results": {"notes": ["Through its 6 O, each Al shares corners with 6 Se. Through its 4 O, Se shares corners with 4 Al.", "Learned potentials relaxed some other structures of this formula and put them higher, and DFT didn't calculate them, so one may still be lower. The nearest are in space groups Pbcn and R3c, and are estimated to lie about 25 and 310 meV per atom higher.", "No moments survive from a start with parallel spins.", "The band gap is indirect, from a point near k = (0.37, −0.11, 0.67) to Γ. The least direct gap lies at Γ. Here k is in the reciprocal axes of the conventional cell."]}, "run_times": {"relaxation_and_ground_state": ["The learned potential PET-MAD, first guess at the structure, which DFT may not use (34 atoms): 15 s on 4 vCPUs (AMD EPYC).", "r²SCAN single point, 2 runs (34 atoms): 18 s (25 k-points, spin-polarised) and 33 s (98 k-points) on 4 vCPUs (Intel Xeon).", "r²SCAN relaxation (34 atoms, 25 k-points, 6 steps): 12 s on 4 vCPUs (AMD EPYC 9R45).", "r²SCAN single point with band energies, 3 runs (34 atoms, 25 k-points): from 21 s (bands at 15 k-points) to 28 s (bands at 44 k-points) on 4 vCPUs (Intel Xeon 6975P-C), summing to 75 s.", "Together these used 10 vCPU-minutes."]}}